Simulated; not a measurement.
{"formula": "LiSr2Ge3", "space_group": "Fddd", "property": "relaxed structure and formation energy", "method": {"name": "r²SCAN", "program": "dft", "known_error": "On alloys and other crystals with few anions or none in our tests, it missed measured formation enthalpies by 0.05 eV per atom and volumes by 1.5% on average. Its competing phases and elements may have used any of our builds. Put on one zero, their energies agreed within 0.13 meV per atom in nine of ten, but about one magnetic run in fifty ended in another state."}, "notes": ["A learned potential took the relaxation's first steps, and DFT finished it. No distortion of lower symmetry was looked for, except any that an order of spins or orbitals brings, so the crystal may be unstable against one.", "The hull is built from a list of measured and predicted phases of these elements, in the same method. Most of those were relaxed by a learned potential and then loosely by DFT, which in a few left the potential's cell as it was.", "A label such as Sr1 counts that element's sites, in the structure's order.", "The formation energy is relative to bcc Li, fcc Sr (ferromagnetic in r²SCAN, unlike the real metal; the moments lower that metal by about 8 meV per Sr atom) and diamond Ge."], "caution": "Some of these results are doubtful; see the notes after them.", "values": {"formation_energy_eV_per_atom": -0.646, "energy_above_hull_meV_per_atom": 0, "cohesive_energy_eV_per_atom": 3.45, "band_gap_eV": 0.0, "states_at_fermi_level_per_eV_per_atom": 0.16, "unenhanced_sommerfeld_coefficient_mJ_per_K2_per_mol_of_atoms": 0.37, "density_g_per_cm3": 4.44, "volume_Å3_per_atom": 24.96, "magnetic_order": "none", "dimensions_of_bonding": 3, "is_polar": false, "nearest_neighbours_Å": {"Ge–Ge": 2.49, "Li–Ge": 2.51, "Sr–Ge": 3.31}, "neighbours": {"Li": "3 Ge (1 at 2.51 and 2 at 2.52 Å) and 6 Sr (2 at 3.39, 2 at 3.41 and 2 at 3.44 Å)", "Sr1": "8 Ge at 3.36 to 3.42 Å and 4 Li (2 at 3.39 and 2 at 3.41 Å)", "Sr2": "10 Ge at 3.31 to 3.48 Å and 2 Li at 3.44 Å", "Ge1": "2 Ge at 2.49 Å, 1 Li at 2.51 Å and 6 Sr (2 at 3.36, 2 at 3.41 and 2 at 3.44 Å)", "Ge2": "2 Ge at 2.49 and 2.50 Å, 1 Li at 2.52 Å and 6 Sr at 3.31 to 3.48 Å"}, "lowest_mixture_of_other_formulas": [{"formula": "LiSrGe2", "space_group": "Pnma", "share_of_atoms": 0.667, "formation_energy_eV_per_atom": -0.608, "structure_is_from": "the Materials Project"}, {"formula": "SrGe", "space_group": "Cmcm", "share_of_atoms": 0.333, "formation_energy_eV_per_atom": -0.721, "structure_is_from": "the Materials Project"}], "energy_above_that_mixture_meV_per_atom": -1}, "structure": {"origin_choice": 2, "cell": {"a": 8.66, "b": 15.054, "c": 18.381}, "sites": [["Li", "16f", 0.125, 0.2922, 0.125], ["Sr", "16g", 0.125, 0.125, 0.0011], ["Sr", "16g", 0.125, 0.125, 0.5034], ["Ge", "16f", 0.125, 0.4588, 0.125], ["Ge", "32h", 0.1231, 0.292, 0.8776]], "relaxed_in": "r²SCAN", "before_relaxation": {"source": "a calculated one from the Materials Project", "space_group": "Fddd", "origin_choice": 2, "cell": {"a": 8.741, "b": 15.174, "c": 18.417}, "sites": [["Li", "16f", 0.125, 0.2919, 0.125], ["Sr", "16g", 0.125, 0.125, 0.0011], ["Sr", "16g", 0.125, 0.125, 0.5028], ["Ge", "16f", 0.125, 0.4583, 0.125], ["Ge", "32h", 0.1235, 0.2918, 0.8779]]}}, "notes_on_the_results": {"notes": ["The states at the Fermi level are averaged over about 0.1 eV. Its bands overlap so little that this average may be what gives it most of them, so they and the Sommerfeld coefficient are only rough.", "Another structure of this formula, one from the Materials Project in space group Fmmm, lies 1 meV per atom below the crystal, which counts as a tie, and has nearly the same volume.", "The relaxed crystal is itself among the listed phases, one from the Materials Project, and the Materials Project or the COD lists a sample in its space group.", "No moments survive from a start with parallel spins.", "It has no gap, as the valence and conduction bands overlap, by at least 0.19 eV.", "Its bands, in r²SCAN, touch or overlap only slightly, and that functional can close a real gap."]}, "run_times": {"relaxation_and_ground_state": ["r²SCAN single point (24 atoms, 3×3×3 k-mesh, spin-polarised): 50 s on 4 vCPUs (Intel Xeon).", "r²SCAN single point, 3 runs (24 atoms): from 10 s (4×4×4 k-mesh, light settings) to 37 s (192 k-points) on 16 vCPUs (Intel Xeon), summing to 66 s.", "r²SCAN relaxation (24 atoms, 60 k-points, 5 steps): 10 s on 16 vCPUs (AMD EPYC).", "r²SCAN single point with band energies, 3 runs (24 atoms, 96 k-points): from 25 s (bands at 20 k-points) to 62 s (bands at 95 k-points) on 16 vCPUs (Intel Xeon), summing to 1.9 min.", "Together these used 55 vCPU-minutes."]}}